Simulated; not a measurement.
{"formula": "Mg2InNbN4", "space_group": "Pmn2_1", "property": "relaxed structure and formation energy", "method": {"name": "r²SCAN", "program": "dft", "known_error": "On compounds other than oxides and halides in our tests, it missed measured formation enthalpies by 0.06 eV per atom and volumes by 1.6% on average. Its competing phases and elements may have used one too. Put on one zero, their energies agreed within 0.13 meV per atom in nine of ten, but about one magnetic run in fifty ended in another state."}, "notes": ["A learned potential took the relaxation's first steps, and DFT finished it. No distortion of lower symmetry was looked for, except any that an order of spins or orbitals brings, so the crystal may be unstable against one.", "The hull is built from a list of measured and predicted phases of these elements, in the same method. Most of those were relaxed by a learned potential and then loosely by DFT, which in a few left the potential's cell as it was.", "In our tests the cohesive energies of 22 transition metals missed by 0.4 eV per atom on average, and a compound carries its elements' errors in proportion.", "A label such as N1 counts that element's sites, in the structure's order.", "Our list of phases has no other structure of this formula, so none was compared.", "The gap in r²SCAN is typically 20 to 30% too narrow, by our tests."], "values": {"formation_energy_eV_per_atom": -0.922, "energy_above_hull_meV_per_atom": 34, "cohesive_energy_eV_per_atom": 4.85, "band_gap_eV": 3.0, "gap_is_direct": false, "least_direct_gap_eV": 3.08, "density_g_per_cm3": 4.73, "volume_Å3_per_atom": 13.7, "magnetic_order": "none", "dimensions_of_bonding": 3, "is_polar": true, "nearest_neighbours_Å": {"Nb–N": 1.94, "Mg–N": 2.09, "In–N": 2.15}, "neighbours": {"Mg": "4 N (2 at 2.09, 1 at 2.10 and 1 at 2.11 Å) [MgN₄ tetrahedron, angles 106 to 113°]", "In": "4 N (2 at 2.15, 1 at 2.17 and 1 at 2.18 Å), 4 Nb (1 at 3.33, 1 at 3.37 and 2 at 3.43 Å) and 8 Mg (2 at 3.34, 2 at 3.35 and 4 at 3.43 Å) [InN₄ tetrahedron, angles 107 to 116°]", "Nb": "4 N (1 at 1.94 and 3 at 1.96 Å), 8 Mg at 3.32 to 3.45 Å and 4 In (1 at 3.33, 1 at 3.37 and 2 at 3.43 Å) [NbN₄ tetrahedron]", "N1": "1 Nb at 1.96 Å, 2 Mg at 2.10 Å and 1 In at 2.18 Å", "N2": "1 Nb at 1.94 Å, 2 Mg at 2.09 Å and 1 In at 2.17 Å", "N3": "1 Nb at 1.96 Å, 2 Mg at 2.09 and 2.11 Å and 1 In at 2.15 Å"}, "shortest_distances_of_other_pairs_Å": {"Mg–Mg": 3.34}, "lowest_mixture_of_other_formulas": [{"formula": "Mg2NbN3", "space_group": "C2/c", "share_of_atoms": 0.75, "formation_energy_eV_per_atom": -1.241, "structure_is_from": "the Materials Project"}, {"formula": "InN", "space_group": "P6_3mc", "share_of_atoms": 0.25, "formation_energy_eV_per_atom": -0.1, "structure_is_from": "the Materials Project"}], "energy_above_that_mixture_meV_per_atom": 34}, "structure": {"cell": {"a": 6.859, "b": 5.931, "c": 5.389}, "sites": [["Mg", "4b", 0.2488, 0.1661, 0], ["In", "2a", 0, 0.3347, 0.4992], ["Nb", "2a", 0, 0.6707, 0.9949], ["N", "2a", 0, 0.3538, 0.0951], ["N", "2a", 0, 0.6785, 0.6355], ["N", "4b", 0.2335, 0.8289, 0.1095]], "relaxed_in": "r²SCAN", "before_relaxation": {"source": "a calculated one from the Alexandria database", "space_group": "Pmn2_1", "cell": {"a": 6.91, "b": 5.985, "c": 5.461}, "sites": [["Mg", "4b", 0.249, 0.1661, 0], ["In", "2a", 0, 0.3356, 0.4994], ["Nb", "2a", 0, 0.6707, 0.9956], ["N", "2a", 0, 0.3533, 0.0966], ["N", "2a", 0, 0.679, 0.6367], ["N", "4b", 0.2338, 0.8298, 0.1114]]}}, "notes_on_the_results": {"notes": ["Through its 4 N, Mg shares corners with 4 Mg (Mg–N–Mg 105 to 111°), 4 In and 4 Nb. Through its 4 N, In shares corners with 8 Mg and 4 Nb. Through its 4 N, Nb shares corners with 8 Mg and 4 In.", "The formation energy is relative to hcp Mg, tetragonal In, bcc Nb and N₂ molecules.", "No moments survive from a start with parallel spins.", "The band gap is indirect, from the zone-boundary point k = (0, 0.5, 0) to Γ. The least direct gap lies at Γ. Here k is in the reciprocal axes of the conventional cell."]}, "run_times": {"relaxation_and_ground_state": ["The learned potential PET-MAD, first guess at the structure, which DFT may not use (16 atoms): 12 s on 4 vCPUs (Intel Xeon).", "r²SCAN single point, 2 runs (16 atoms): 16 s (48 k-points, spin-polarised) and 20 s (180 k-points) on 4 vCPUs (AMD EPYC).", "r²SCAN relaxation (16 atoms, 48 k-points, 5 steps): 15 s on 4 vCPUs (AMD EPYC).", "r²SCAN single point with band energies (16 atoms, 48 k-points, bands at 72 k-points): 10 s on 16 vCPUs (AMD EPYC).", "r²SCAN single point with band energies (16 atoms, 48 k-points, bands at 29 k-points): 25 s on 4 vCPUs (AMD EPYC).", "Together these used 8.5 vCPU-minutes."]}}